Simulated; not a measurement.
{"formula": "InBr3", "space_group": "R-3", "property": "relaxed structure and formation energy", "method": {"name": "r²SCAN+rVV10", "program": "dft", "known_error": "On layered crystals in our tests, it missed measured formation enthalpies by 0.08 eV per atom and volumes by 1.9% on average. Its competing phases and elements may have used any of our builds. Put on one zero, their energies agreed within 0.13 meV per atom in nine of ten, but about one magnetic run in fifty ended in another state."}, "notes": ["A learned potential took the relaxation's first steps, and DFT finished it. No distortion of lower symmetry was looked for, except any that an order of spins or orbitals brings, so the crystal may be unstable against one.", "The hull is built from a list of measured and predicted phases of these elements, in the same method. Most of those were relaxed by a learned potential and then loosely by DFT, which in a few left the potential's cell as it was.", "The formation energy is relative to fcc In and solid Br₂.", "The gap of a halide in r²SCAN+rVV10 is typically 25 to 35% too narrow, by our tests."], "structure": {"cell": {"a": 6.721, "c": 18.9}, "sites": [["In", "6c", 0, 0, 0.1662], ["Br", "18f", 0.0011, 0.3467, 0.418]], "relaxed_in": "r²SCAN+rVV10", "before_relaxation": {"source": "a calculated one from the Open Quantum Materials Database", "space_group": "R-3", "cell": {"a": 6.878, "c": 20.481}, "sites": [["In", "6c", 0, 0, 0.1665], ["Br", "18f", 0.0003, 0.3547, 0.4234]]}}, "values": {"formation_energy_eV_per_atom": -1.007, "energy_above_hull_meV_per_atom": 0, "cohesive_energy_eV_per_atom": 2.78, "band_gap_eV": 3.17, "gap_is_direct": false, "least_direct_gap_eV": 3.21, "density_g_per_cm3": 4.78, "volume_Å3_per_atom": 30.8, "magnetic_order": "none", "dimensions_of_bonding": 2, "is_polar": false, "nearest_neighbours_Å": {"In–Br": 2.69}, "neighbours": {"In": "6 Br at 2.69 Å [InBr₆ octahedron]", "Br": "2 In at 2.69 Å (92° apart)"}, "shortest_distances_of_other_pairs_Å": {"In–In": 3.88}, "lowest_mixture_of_other_formulas": [{"formula": "InBr4", "space_group": "C2/m", "share_of_atoms": 0.625, "formation_energy_eV_per_atom": -0.752, "structure_is_from": "Alexandria"}, {"formula": "InBr2", "space_group": "Pnna", "share_of_atoms": 0.375, "formation_energy_eV_per_atom": -0.891, "structure_is_from": "the Materials Project"}], "energy_above_that_mixture_meV_per_atom": -203}, "measured": ["Measured on InBr3 (C2/m): cohesive energy 2.59 eV per atom (heats of formation).", "Measured on InBr3 (C2/m): density 4.74 g/cm³ (298 K).", "Measured on InBr3 (monoclinic, C2/m): density 4.74 g/cm³.", "Measured on InBr3 (C2/m): formation enthalpy -97.2 kcal/mol (298 K).", "Measured on InBr3 (C2/m): formation enthalpy -429 kJ/mol (298 K).", "Measured on InBr3 (C2/m): volume 30.33 Å³/atom (diffraction)."], "notes_on_the_results": {"notes": ["Through its 6 Br, In shares edges with 3 In.", "The strongest bonds, judged by their lengths, form layers, and the shortest contact between those is Br–Br at 3.89 Å.", "Another structure of this formula, a measured one (COD 1539511) in space group C2/m, lies 1 meV per atom above the crystal, which counts as a tie, and has nearly the same volume.", "No moments survive from a start with parallel spins.", "The band gap is indirect, from a point near k = (0.3, −0.15, 0.19) to Γ. At their nearest, the two edges' k-points lie 0.29 Å⁻¹ apart. The least direct gap lies at Γ. Here k is in the reciprocal axes of the conventional cell."]}, "run_times": {"relaxation_and_ground_state": ["The learned potential PET-MAD, first guess at the structure, which DFT may not use (8 atoms): 13 s on 4 vCPUs (Intel Xeon).", "r²SCAN+rVV10 single point (8 atoms, 50 k-points, spin-polarised): 10 s on 4 vCPUs (Intel Xeon).", "r²SCAN+rVV10 relaxation (8 atoms, 50 k-points, 7 steps): 11 s on 4 vCPUs (Intel Xeon).", "r²SCAN+rVV10 relaxation (8 atoms, 196 k-points, 2 steps): 3 s on 16 vCPUs (AMD EPYC).", "r²SCAN+rVV10 single point with band energies, 3 runs (8 atoms, 50 k-points): from 7 s (bands at 18 k-points) to 9 s (bands at 41 k-points) on 4 vCPUs (Intel Xeon), summing to 23 s.", "Together these used 4.6 vCPU-minutes."]}}